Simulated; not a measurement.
{"formula": "Sr2Co5B4", "space_group": "Fmmm", "property": "magnetic ordering temperature, exchange couplings and magnons", "method": {"name": "r²SCAN linear response, with a classical Monte Carlo", "program": "The DFT code and UppASD 6.0.2"}, "notes": ["The spins are turned slightly, with all the electrons free to relax, and the energy is mapped on E = −Σ J e·e over pairs of unit vectors, so a positive J favours parallel spins.", "The response is on a k-mesh of 1,000 points, with 122 empty bands and a smearing of 0.1 eV.", "The Curie–Weiss temperature is much rougher than an ordering temperature, and can have the wrong sign where couplings compete.", "A coupling's neighbours are the number of such pairs that an atom of its first site has, on average.", "An element's sites are numbered as they come in the structure.", "The remaining notes are on the crystal's structure and ground state.", "r²SCAN puts the magnetic metals Cr, Fe and Co too low in energy beside many of their compounds, so one that has been made can seem unstable, most of all where that element is among its competing phases."], "caution": "Some of these results are doubtful; see the notes after them.", "structure": {"cell": {"a": 5.18, "b": 9.679, "c": 10.495}, "sites": [["Sr", "8i", 0, 0, 0.3541], ["Co", "4a", 0, 0, 0], ["Co", "8e", 0.25, 0.25, 0], ["Co", "8f", 0.25, 0.25, 0.25], ["B", "16m", 0, 0.1674, 0.1258]], "relaxed_in": "r²SCAN", "starting_structure": "a calculated one from the Alexandria database"}, "values": {"curie_temperature_K": null, "mean_field_temperature_K": 11, "curie_weiss_temperature_K": -16, "model_keeps_the_order": true, "magnon_bandwidth_meV": 71, "mean_spins_within_spheres_μB": {"Co1": 0.21, "Co2": 0.18}, "chief_couplings": [{"pair": "Co2–Co2", "distance_Å": 2.59, "neighbours": 2, "spins": "parallel", "J_meV": -0.79}, {"pair": "Co2–Co2", "distance_Å": 4.84, "neighbours": 2, "spins": "parallel", "J_meV": 0.27}, {"pair": "Co2–Co2", "distance_Å": 5.49, "neighbours": 2, "spins": "parallel", "J_meV": 0.24}, {"pair": "Co2–Co2", "distance_Å": 5.49, "neighbours": 2, "spins": "parallel", "J_meV": -0.18}, {"pair": "Co2–Co2", "distance_Å": 5.85, "neighbours": 4, "spins": "parallel", "J_meV": 0.12}, {"pair": "Co1–Co2", "distance_Å": 2.74, "neighbours": 4, "spins": "opposed", "J_meV": -0.63}, {"pair": "Co1–Co2", "distance_Å": 4.58, "neighbours": 4, "spins": "opposed", "J_meV": -0.09}, {"pair": "Co1–Co2", "distance_Å": 8.23, "neighbours": 4, "spins": "opposed", "J_meV": -0.34}, {"pair": "Co1–Co1", "distance_Å": 9.68, "neighbours": 2, "spins": "parallel", "J_meV": -0.35}]}, "ground_state": {"method": "r²SCAN", "program": "dft", "energy_above_hull_meV_per_atom": 112, "magnetic_order": "ferrimagnetic", "kind_of_order_is_decided_in_this_method": false}, "notes_on_the_results": {"notes": ["No d or f shell in it has a moment of over 0.25 μB, so the model takes the atoms with the largest moments for its spins. Such moments needn't act as rigid spins, so its temperatures may be far off.", "In this calculation it is a metal.", "All of one atom's couplings add up to: Co1 +2.49, Co2 +3.05 meV. In such a sum each counts as positive where it favours this order. The model fades them out between 7 and 14 Å, and each sum is of the faded ones, though the chief couplings are given whole. Couplings that aren't listed change these sums markedly. In the model, parallel spins lie 3.3 meV per spin above this order, with the structure held.", "In the model this order is stable against every small turn, so no spiral, canting or other order lies lower.", "In a classical Monte Carlo (UppASD) it orders at 7.8 K, against 11 K in mean field. In one direction the order has next to no stiffness, so the Monte Carlo's figure depends much on the shape of the sample that was simulated, and isn't given as a value. In a ferrimagnet the Curie–Weiss temperature describes only the susceptibility far above the transition, and says little about the transition itself.", "The magnons are from linear spin-wave theory without anisotropy, and the long waves' energy doesn't go as the square of their wavevector, so no stiffness is given for them. The higher magnons would be broadened by the electrons' spin flips. The model holds these small moments at a fixed size, so its magnons may be far off.", "The remaining notes are on the crystal's structure and ground state.", "The magnetic order is undecided, since the lowest states are too close to rank with confidence. DFT often gives a metal weak moments that the real one lacks, so this one's may not be real."]}, "run_times": {"this_property": ["r²SCAN single point (11 atoms, 108 k-points, spin-polarised, light settings): 14 s on 4 vCPUs (Intel Xeon).", "r²SCAN single point with exchange couplings (11 atoms, 10×10×10 k-mesh, spin-polarised): 50 min on 16 vCPUs (AMD EPYC).", "UppASD, classical Heisenberg Monte Carlo temperature scan with the model's ground state and spin waves (3 spins and 400 couplings per cell, supercells of some thousands of spins): 47 s on 16 vCPUs (AMD EPYC).", "Together these used 14 vCPU-hours."]}}